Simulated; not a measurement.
{"formula": "CrCoP", "space_group": "Pnma", "property": "magnetic moments under pressure", "method": {"name": "r²SCAN, from cells of slightly less and more volume with the shape and atoms relaxed, at 0 K", "program": "dft", "known_error": "In our tests of r²SCAN on three strongly magnetic metals, the net moment's fall with pressure was within 12% of the measured one in two of them, but three times too small in YFe₂, and in 29 crystals whose d ln m/d ln V was 1 or more, another meta-GGA found no magnetic order in half, and typically differed by a factor of two in the rest."}, "notes": ["r²SCAN can give V, Cr or Mn moments that are too large, or that the real metal lacks, and may then make it far too soft. In one test, on ten metals in which a third or more of the atoms were of those elements and had at least 1 μB, three bulk moduli were 24 to 43% below the measured ones, and the rest within 18%.", "The remaining notes are on the crystal's structure and ground state.", "r²SCAN can give a metal moments that are too large, or that the real one lacks, and can choose the wrong order.", "r²SCAN's large moments on Cr made several metals' volumes over 5% too large in our tests."], "caution": "The crystal's structure or ground state is in some doubt; see the notes after the results.", "structure": {"cell": {"a": 5.872, "b": 3.518, "c": 6.667}, "sites": [["Cr", "4c", 0.0258, 0.25, 0.1698], ["Co", "4c", 0.1441, 0.25, 0.5659], ["P", "4c", 0.2714, 0.25, 0.8757]], "relaxed_in": "r²SCAN", "starting_structure": "a calculated one from the Materials Project"}, "values": {"log_moment_slope_with_log_volume": 1.72, "hydrostatic_bulk_modulus_GPa": 172}, "ground_state": {"method": "r²SCAN", "program": "dft", "energy_above_hull_meV_per_atom": 0, "magnetic_order": "ferrimagnetic", "kind_of_order_is_decided_in_this_method": false}, "notes_on_the_results": {"notes": ["With 2% less and more volume (steps of 0.02 in ln V), and the shape and atoms relaxed, in the same magnetic order, the pressure changes by +3.60 and −3.30 GPa, which is a bulk modulus of 172 GPa. Each 1% of volume changes a by 0.41%, b by 0.32% and c by 0.27%.", "The integral of the spin density's size, which is 1.17 μB per atom, changes by −3.32% when squeezed and by +3.55% when stretched, so d ln m/d ln V is 1.72. The net moment changes by −0.034 and +0.011 μB per formula unit.", "The remaining notes are on the crystal's structure and ground state.", "The magnetic order is undecided, since the lowest states are too close to rank with confidence.", "In its magnetic order, a distortion strains the crystal by up to 0.4% and shifts atoms by up to 0.06 Å, which is averaged out in the structure that is given."]}, "run_times": {"this_property": ["r²SCAN relaxation in a fixed cell, 7 runs (12 atoms, 600 k-points, spin-polarised): from 71 s (2 steps) to 2.5 min (6 steps) on 16 vCPUs (AMD EPYC), summing to 13 min."]}}